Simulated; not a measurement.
{"formula": "TlBa5I5", "space_group": "C2/m", "property": "electric field gradients and quadrupole couplings", "method": {"name": "r²SCAN+rVV10", "program": "dft", "known_error": "In our tests on 74 crystals, 83 quadrupole couplings of various elements lay typically 10% from the measured ones, and within 25% four times in five, though small ones can be far off."}, "notes": ["The gradients are for atoms at rest. Vzz is the tensor's principal value of largest size. A coupling is the size of eQVzz/h, for the isotope's tabulated quadrupole moment Q (Stone, IAEA, INDC(NDS)-0833, 2021). A site's number counts its element's sites in the structure's order.", "Spin–orbit coupling is left out, which can move the gradients at and beside Tl and I. In our tests it moved some heavy elements' by next to nothing, and Bi's in Bi₂Se₃ by over half.", "We haven't compared a gradient at Tl with measurement, so the known error doesn't cover it."], "values": {"sites": {"Tl": {"Vzz_1e21_V_per_m2": 9.81, "asymmetry": 0.77}, "Ba1": {"Vzz_1e21_V_per_m2": -16.6, "asymmetry": 0.07, "isotope": "137Ba", "quadrupole_coupling_size_MHz": 94.5, "highest_NQR_line_MHz": 47.3}, "Ba2": {"Vzz_1e21_V_per_m2": -8.22, "asymmetry": 0.05, "isotope": "137Ba", "quadrupole_coupling_size_MHz": 46.9, "highest_NQR_line_MHz": 23.5}, "Ba3": {"Vzz_1e21_V_per_m2": -7.97, "asymmetry": 0.08, "isotope": "137Ba", "quadrupole_coupling_size_MHz": 45.5, "highest_NQR_line_MHz": 22.8}, "I1": {"Vzz_1e21_V_per_m2": -9.23, "asymmetry": 0.22, "Vzz_axis": "along b", "isotope": "127I", "quadrupole_coupling_size_MHz": 154, "highest_NQR_line_MHz": 45.6}, "I2": {"Vzz_1e21_V_per_m2": -2.72, "asymmetry": 0.2, "Vzz_axis": "towards a neighbouring Ba", "isotope": "127I", "quadrupole_coupling_size_MHz": 45.2, "highest_NQR_line_MHz": 13.4}, "I3": {"Vzz_1e21_V_per_m2": -3.69, "asymmetry": 0.67, "Vzz_axis": "at 89° to its shortest bond (to Ba)", "isotope": "127I", "quadrupole_coupling_size_MHz": 61.4, "highest_NQR_line_MHz": 17.2}}}, "structure": {"cell": {"a": 15.796, "b": 6.996, "c": 10.047, "beta": 109.01}, "sites": [["Tl", "2a", 0, 0, 0], ["Ba", "2b", 0, 0.5, 0], ["Ba", "4i", 0.157, 0, 0.8417], ["Ba", "4i", 0.1553, 0, 0.3175], ["I", "2c", 0, 0, 0.5], ["I", "4i", 0.321, 0, 0.6594], ["I", "4i", 0.3341, 0, 0.1766]], "relaxed_in": "r²SCAN+rVV10", "starting_structure": "a calculated one from the Alexandria database"}, "ground_state": {"method": "r²SCAN+rVV10", "program": "dft", "energy_above_hull_meV_per_atom": 23, "magnetic_order": "none"}, "notes_on_the_results": {"notes": ["By Löwdin's projections, I1's p orbital along the axis of Vzz holds 1.86 electrons, and the two across it 1.75 each on average; I2's p orbital along the axis of Vzz holds 1.80 electrons, and the two across it 1.76 each on average; I3's p orbital along the axis of Vzz holds 1.79 electrons, and the two across it 1.76 each on average. These counts move charge from anions to cations, so they compare only between sites with like neighbours, and to about 0.03 electron. In our tests an imbalance of under 0.2 electron followed the gradient poorly.", "At Tl, Ba1, Ba2 and Ba3, a coarser mesh of k-points may change the gradient by up to a quarter, or by 0.04 × 10²¹ V/m² where it is small.", "The remaining notes are on the crystal's structure and ground state.", "Spin–orbit coupling takes the ground state's density of states at the Fermi level from 0.21 to 0.26 per eV per atom."]}, "run_times": {"this_property": ["r²SCAN+rVV10 single point with electric field gradients, 2 runs (11 atoms): 48 s (420 k-points) and 60 s (200 k-points) on 16 vCPUs (Intel Xeon).", "r²SCAN+rVV10 single point (11 atoms, 200 k-points): 83 s on 16 vCPUs (Intel Xeon).", "Together these used 51 vCPU-minutes."]}}